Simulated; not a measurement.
{"formula": "ZnCr2S4", "space_group": "Fd-3m", "property": "magnetocrystalline anisotropy and orbital moments", "method": {"name": "r²SCAN with spin–orbit coupling, by second variation with a local stand-in for r²SCAN's exchange–correlation kernel in the spins' response", "program": "dft", "known_error": "We haven't tested its orbital moments against measurements."}, "notes": ["These values belong to the calculated collinear order, which may well not be the real one, and another order would have others.", "The crystal and its order are cubic, so to second order in the coupling no direction is favoured. The fourth-order constant that is left isn't calculated.", "Orbital moments are means over a site's atoms, within atomic spheres, in second variation, and positive where parallel to the atom's spin.", "The finest k-mesh has 64 points, with 141 empty bands and a smearing of 0.05 eV.", "The remaining notes are on the crystal's structure and ground state.", "r²SCAN can choose the wrong magnetic order, or give one to a crystal that really has none."], "caution": "The crystal's structure or ground state is in some doubt; see the notes after the results.", "structure": {"origin_choice": 2, "cell": {"a": 10.002}, "sites": [["Zn", "8a", 0.125, 0.125, 0.125], ["Cr", "16d", 0.5, 0.5, 0.5], ["S", "32e", 0.2596, 0.2596, 0.2596]], "relaxed_in": "r²SCAN", "starting_structure": "a measured one from the Crystallography Open Database"}, "values": {"anisotropy_constant_MJ_per_m3": null, "spin_magnetisation_T": 0.56, "orbital_moments_μB": {"spins along a": {"Cr": -0.019}}}, "measured": ["Measured: saturation moment per atom 0.8571 μB (single crystal, in a saturating field, 1.5 K, pulsed-field magnetisation)."], "ground_state": {"method": "r²SCAN", "program": "dft", "energy_above_hull_meV_per_atom": 0, "magnetic_order": "ferromagnetic"}, "notes_on_the_results": {"notes": ["Spin–orbit coupling is added to the collinear state by second variation. In r²SCAN the spin moments within atomic spheres are Cr 2.77, S −0.06 μB. Without spin–orbit coupling, and on a rough k-mesh, the gap is about 0.9 eV.", "The remaining notes are on the crystal's structure and ground state.", "Without a U, the gap in r²SCAN of a compound with moments on an open d shell can be several times too narrow."]}, "run_times": {"this_property": ["r²SCAN single point with force-theorem magnetic anisotropy (14 atoms, 4×4×4 k-mesh, spin-polarised): 21 s on 4 vCPUs (AMD EPYC)."]}}